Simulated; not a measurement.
{"formula": "Sr6PbO8", "space_group": "Fm-3m", "property": "orbital make-up of the electronic states", "method": {"name": "r²SCAN, with Löwdin's projections of the states", "program": "our DFT code", "known_error": "In our tests on 61 crystals, our DFT code and VASP agreed within 0.05 eV on a centre and 1 point on a share nine times in ten, but another choice of orbitals often changes a share by 10 to 60% of itself, and typically moves a centre by 0.1 eV, or by 0.3 for an early metal's d and 0.7 for a metal's p."}, "notes": ["Our DFT code projects the states on free atoms' orbitals, made orthogonal by Löwdin's method, and our own script averages over energy, so counts and shares are approximate.", "A shell's centre is the mean energy of the middle 80% of its filled states, over all its element's atoms, and its marks are the means around their 10% and 90% points. Its count includes its share of the bonds, so a formally empty shell has one too.", "What a shell has below the lowest energy that is counted, as in the 2s bands of N, O and F, is left out, so its count can be short.", "Energies are from the valence-band top, and states are counted down to −12 eV, or −17 for Pb 6s. A shell may have gaps between its marks, so its centre is a mean and needn't be a level. Weight in a distant band can pull a mark far out, and the centre too.", "The shares of the highest filled and the lowest empty state are means over any states that are degenerate with them. Those within 0.3 eV can differ, since a flatter band nearby can outweigh that state.", "The rest of the states lies in shells that aren't named, such as most elements' outer s, or in no orbital, as between the atoms. Most metals' empty p shells aren't projected on, so their neighbours' counts and shares take in part of that weight.", "The empty d shell of Sr is projected on for the shares, and not for the counts.", "The d shell of Sr is wide enough to take in part of the neighbours' states, so its weight in the filled states can be too high.", "These states are calculated without spin–orbit coupling, which would split Pb 6p.", "The remaining notes are on the crystal's structure and ground state.", "The gap in r²SCAN is typically 20 to 30% too narrow, by our tests."], "structure": {"cell": {"a": 10.207}, "sites": [["Sr", "24d", 0, 0.25, 0.25], ["Pb", "4a", 0, 0, 0], ["O", "8c", 0.25, 0.25, 0.25], ["O", "24e", 0.219, 0, 0]], "relaxed_in": "r²SCAN", "starting_structure": "a calculated one from the Alexandria database"}, "values": {"filled_shells": {"Pb 6s": {"electrons_per_atom": 1.0, "centre_eV": -6.08, "lower_mark_eV": -7.0, "upper_mark_eV": -6.0}, "Pb 6p": {"electrons_per_atom": 1.0, "centre_eV": -2.36, "lower_mark_eV": -2.5, "upper_mark_eV": -2.2}, "O 2p": {"electrons_per_atom": 5.3, "centre_eV": -0.85, "lower_mark_eV": -2.1, "upper_mark_eV": -0.2}}, "shares_within_0.3_eV_of_the_valence_band_top_percent": {"O 2p": 92, "Sr 4d": 4, "the rest": 4}, "shares_within_0.3_eV_of_the_conduction_band_bottom_percent": {"Pb 6s": 26, "O 2p": 22, "Sr 4d": 20, "the rest": 32}, "shares_of_the_highest_filled_state_percent": {"O 2p": 94, "Sr 4d": 2, "the rest": 4}, "shares_of_the_lowest_empty_state_percent": {"Pb 6s": 25, "Sr 4d": 22, "O 2p": 17, "the rest": 35}}, "ground_state": {"method": "r²SCAN", "program": "our DFT code", "energy_above_hull_meV_per_atom": 18, "magnetic_order": "none"}, "run_times": {"this_property": ["Our DFT code, r²SCAN single point with density of states, 2 runs (15 atoms, 5×5×5 k-mesh, 10×10×10 k-mesh for the density of states): 13 to 20 s each on 16 vCPUs (Intel Xeon).", "Of these, the runs added for the analysis of the shells (methods run: r²SCAN) used 3.5 vCPU-minutes.", "Of these, the runs added for the analysis of the band edges (methods run: r²SCAN) used 5.3 vCPU-minutes.", "A calculation may also rest on runs that weren't added for it."]}}